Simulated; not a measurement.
{"formula": "HfBe5", "space_group": "P6/mmm", "property": "orbital make-up of the electronic states", "method": {"name": "r²SCAN, with Löwdin's projections of the states", "program": "our DFT code", "known_error": "In our tests on 61 crystals, our DFT code and VASP agreed within 0.05 eV on a centre and 1 point on a share nine times in ten, but another choice of orbitals often changes a share by 10 to 60% of itself, and typically moves a centre by 0.1 eV, or by 0.3 for an early metal's d and 0.7 for a metal's p."}, "notes": ["Our DFT code projects the states on free atoms' orbitals, made orthogonal by Löwdin's method, and our own script averages over energy, so counts and shares are approximate.", "A shell's centre is the mean energy of the middle 80% of its filled states, over all its element's atoms, and its marks are the means around their 10% and 90% points. Its count includes its share of the bonds, so a formally empty shell has one too.", "Energies are from the Fermi level, and states are counted down to −17 eV. A shell may have gaps between its marks, so its centre is a mean and needn't be a level. Weight in a distant band can pull a mark far out, and the centre too.", "Densities of states are of both spins, and are converged to about 5%, except beside narrow peaks and in dips. Those at the Fermi level are averaged over about 0.1 eV, so beside a steep edge they take in its tail.", "These states are calculated without spin–orbit coupling, which would split Hf 5d."], "caution": "Some of these results are doubtful; see the notes after them.", "values": {"filled_shells": {"Hf 5d": {"electrons_per_atom": 2.8, "centre_eV": -2.26, "lower_mark_eV": -5.8, "upper_mark_eV": -0.4}}, "states_at_the_fermi_level_per_eV_per_atom": 0.25, "mean_states_per_eV_per_atom_in_ranges_from_the_fermi_level": {"−1.5 to 0 eV": 0.31, "−0.3 to 0 eV": 0.25, "0 to 0.3 eV": 0.16, "0 to 1.5 eV": 0.21}, "shares_at_the_fermi_level_percent": {"Hf 5d": 58, "the rest": 42}, "states_at_the_fermi_level_per_eV_per_atom_of_its_element": {"Hf 5d": 0.87}}, "structure": {"cell": {"a": 4.52, "c": 3.432}, "sites": [["Hf", "1a", 0, 0, 0], ["Be", "2c", "1/3", "2/3", 0], ["Be", "3g", 0.5, 0, 0.5]], "relaxed_in": "r²SCAN", "starting_structure": "a calculated one from the Materials Project"}, "ground_state": {"method": "r²SCAN", "program": "our DFT code", "energy_above_hull_meV_per_atom": 0, "magnetic_order": "none"}, "notes_on_the_results": {"notes": ["Within 1.5 eV of the Fermi level the density of states, per eV and atom and averaged over about 0.1 eV, is highest (0.45) at −1.45 eV. Within 1.5 eV of the Fermi level it is lowest (0.14) at +0.25 eV.", "The rest of the states lies in shells that aren't named, such as most elements' outer s, or in no orbital, as between the atoms. At the Fermi level it is so large that the named shells are a poor description. Most metals' empty p shells aren't projected on, so their neighbours' counts and shares take in part of that weight."]}, "run_times": {"this_property": ["Our DFT code, r²SCAN single point with density of states (6 atoms, 810 k-points, 5,491-point k-mesh for the density of states): 13 s on 4 vCPUs (AMD EPYC)."]}}